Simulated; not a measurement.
{"formula": "Sr2Ir7In12", "space_group": "P-6", "property": "relaxed structure and formation energy", "method": {"name": "r²SCAN", "program": "our DFT code", "known_error": "On alloys and other crystals with few anions or none in our tests, it missed measured formation enthalpies by 0.05 eV per atom and volumes by 1.5% on average. Its competing phases and elements may have used any of our builds. Put on one zero, their energies agreed within 0.13 meV per atom in nine of ten, but about one magnetic run in fifty ended in another state."}, "notes": ["A learned potential took the relaxation's first steps, and DFT finished it. No distortion of lower symmetry was looked for, except any that an order of spins or orbitals brings, so the crystal may be unstable against one.", "The values with spin–orbit coupling rest on a further run, with no atom moved. All the others leave it out. In our tests on six compounds, our DFT code and VASP differed by 0.01 eV per atom on average in the coupling's effect on the formation energy.", "The hull is built from a list of measured and predicted phases of these elements, in the same method. Most of those were relaxed by a learned potential and then loosely by DFT, which in a few left the potential's cell as it was.", "In our tests the cohesive energies of 22 transition metals missed by 0.4 eV per atom on average, and a compound carries its elements' errors in proportion.", "The states at the Fermi level are averaged over about 0.1 eV.", "A label such as Sr1 counts that element's sites, in the structure's order.", "The formation energy is relative to fcc Sr (ferromagnetic in r²SCAN, unlike the real metal; the moments lower that metal by about 8 meV per Sr atom), fcc Ir and tetragonal In.", "Our list of phases has no other structure of this formula, so none was compared."], "structure": {"cell": {"a": 10.927, "c": 4.284}, "sites": [["Sr", "1a", 0, 0, 0], ["Sr", "1d", "1/3", "2/3", 0.5], ["Ir", "1e", "2/3", "1/3", 0], ["Ir", "3j", 0.043, 0.448, 0], ["Ir", "3k", 0.2537, 0.2307, 0.5], ["In", "3j", 0.1334, 0.7311, 0], ["In", "3j", 0.3831, 0.1937, 0], ["In", "3k", 0.0326, 0.2758, 0.5], ["In", "3k", 0.5414, 0.4231, 0.5]], "relaxed_in": "r²SCAN", "before_relaxation": {"source": "a calculated one from the Alexandria database", "space_group": "P-6", "cell": {"a": 11.073, "c": 4.28}, "sites": [["Sr", "1a", 0, 0, 0], ["Sr", "1d", "1/3", "2/3", 0.5], ["Ir", "1e", "2/3", "1/3", 0], ["Ir", "3j", 0.0475, 0.448, 0], ["Ir", "3k", 0.2537, 0.2283, 0.5], ["In", "3j", 0.1298, 0.7272, 0], ["In", "3j", 0.3843, 0.191, 0], ["In", "3k", 0.035, 0.2747, 0.5], ["In", "3k", 0.5409, 0.424, 0.5]]}}, "values": {"formation_energy_eV_per_atom": -0.331, "energy_above_hull_meV_per_atom": 31, "cohesive_energy_eV_per_atom": 4.25, "band_gap_eV": 0.0, "states_at_fermi_level_per_eV_per_atom": 0.51, "unenhanced_sommerfeld_coefficient_mJ_per_K2_per_mol_of_atoms": 1.21, "density_g_per_cm3": 10.86, "volume_Å3_per_atom": 21.1, "magnetic_order": "none", "formation_energy_with_spin_orbit_eV_per_atom": -0.314, "band_gap_with_spin_orbit_eV": 0.0, "states_at_fermi_level_with_spin_orbit_per_eV_per_atom": 0.53, "dimensions_of_bonding": 3, "is_polar": false, "nearest_neighbours_Å": {"Ir–In": 2.68, "Sr–In": 3.38, "Sr–Ir": 3.41}, "neighbours": {"Sr1": "6 Ir at 3.41 Å and 12 In (6 at 3.57, 3 at 3.63 and 3 at 3.88 Å)", "Sr2": "9 In (6 at 3.38 and 3 at 3.87 Å) and 6 Ir at 3.58 Å", "Ir1": "9 In (3 at 2.68 and 6 at 2.96 Å) [tricapped trigonal prism]", "Ir2 and Ir3": "7 In at 2.70 to 2.82 Å and 2 Sr at 3.41 to 3.58 Å", "In1": "4 Ir (1 at 2.74, 1 at 2.75 and 2 at 2.80 Å), 3 In at 3.10 Å and 3 Sr (2 at 3.38 and 1 at 3.88 Å) [2 more In at 3.58 Å]", "In2": "4 Ir (1 at 2.68 and 3 at 2.71 Å), 7 In at 3.04 to 3.39 Å and 1 Sr at 3.63 Å", "In3": "4 Ir (1 at 2.70 and 3 at 2.82 Å), 5 In (2 at 3.04, 2 at 3.10 and 1 at 3.16 Å) and 3 Sr (2 at 3.57 and 1 at 3.87 Å)", "In4": "5 Ir (1 at 2.77, 2 at 2.81 and 2 at 2.96 Å) and 9 In at 3.09 to 3.58 Å"}, "shortest_distances_of_other_pairs_Å": {"Ir–Ir": 3.65}, "lowest_mixture_of_other_formulas": [{"formula": "IrIn2", "space_group": "Fm-3m", "share_of_atoms": 0.571, "formation_energy_eV_per_atom": -0.282, "structure_is_from": "Alexandria"}, {"formula": "SrIr2In2", "space_group": "I4/mmm", "share_of_atoms": 0.238, "formation_energy_eV_per_atom": -0.427, "structure_is_from": "OQMD"}, {"formula": "SrIrIn2", "space_group": "Cmcm", "share_of_atoms": 0.191, "formation_energy_eV_per_atom": -0.525, "structure_is_from": "the Materials Project"}], "energy_above_that_mixture_meV_per_atom": 31}, "notes_on_the_results": {"notes": ["No lower state came from starting with parallel or opposed spins."]}, "run_times": {"relaxation_and_ground_state": ["The learned potential PET-MAD, first guess at the structure, which DFT may not use (21 atoms): 8 s on 4 vCPUs (AMD EPYC).", "Our DFT code, r²SCAN single point, 2 runs (21 atoms): 21 s (128 k-points, light settings) and 36 s (54 k-points, spin-polarised) on 4 vCPUs (AMD EPYC).", "Our DFT code, r²SCAN single point, 10 runs: from 22 s (21 atoms, 128 k-points, spin-polarised, light settings) to 2.2 min (42 atoms, 64 k-points, spin-polarised, light settings) on 16 vCPUs (Intel Xeon), summing to 8.0 min.", "Our DFT code, r²SCAN relaxation, 2 runs (21 atoms): 1.8 min (144 k-points, 6 steps) and 2.7 min (300 k-points, 5 steps) on 16 vCPUs (Intel Xeon).", "Our DFT code, r²SCAN single point with band energies (21 atoms, 144 k-points, bands at 78 k-points): 79 s on 16 vCPUs (Intel Xeon).", "Our DFT code, r²SCAN single point with density of states (21 atoms, 63 k-points, 504-point k-mesh for the density of states): 37 s on 16 vCPUs (Intel Xeon).", "Our DFT code, r²SCAN+SOC single point with density of states (21 atoms, 63 k-points, 504-point k-mesh for the density of states): 3.4 min on 16 vCPUs (Intel Xeon).", "Together these used 4.8 vCPU-hours."]}}